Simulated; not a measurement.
{"formula": "Ti6PtAu", "space_group": "Pm-3", "property": "relaxed structure and formation energy", "method": {"name": "r²SCAN", "program": "our DFT code", "known_error": "On alloys and other crystals with few anions or none in our tests, it missed measured formation enthalpies by 0.05 eV per atom and volumes by 1.5% on average. Its competing phases and elements may have used any of our builds. Put on one zero, their energies agreed within 0.13 meV per atom in nine of ten, but about one magnetic run in fifty ended in another state."}, "notes": ["A learned potential took the relaxation's first steps, and DFT finished it. No distortion of lower symmetry was looked for, except any that an order of spins or orbitals brings, so the crystal may be unstable against one.", "The values with spin–orbit coupling rest on a further run, with no atom moved and the spins started along c. All the others leave it out. In our tests on six compounds, our DFT code and VASP differed by 0.01 eV per atom on average in the coupling's effect on the formation energy.", "The hull is built from a list of measured and predicted phases of these elements, in the same method. Most of those were relaxed by a learned potential and then loosely by DFT, which in a few left the potential's cell as it was.", "In our tests the cohesive energies of 22 transition metals missed by 0.4 eV per atom on average, and a compound carries its elements' errors in proportion.", "The states at the Fermi level are averaged over about 0.1 eV.", "The formation energy is relative to ω-Ti (lower in r²SCAN than its usual form), fcc Pt and fcc Au.", "Our list of phases has no other structure of this formula, so none was compared.", "The relaxed crystal is itself among the listed phases, one from the Materials Project."], "caution": "Some of these results are doubtful; see the notes after them.", "structure": {"cell": {"a": 5.059}, "sites": [["Ti", "6f", 0.2442, 0, 0.5], ["Pt", "1a", 0, 0, 0], ["Au", "1b", 0.5, 0.5, 0.5]], "relaxed_in": "r²SCAN", "before_relaxation": {"source": "a calculated one from the Materials Project", "space_group": "Pm-3", "cell": {"a": 5.056}, "sites": [["Ti", "6f", 0.2464, 0, 0.5], ["Pt", "1a", 0, 0, 0], ["Au", "1b", 0.5, 0.5, 0.5]]}}, "values": {"formation_energy_eV_per_atom": -0.539, "energy_above_hull_meV_per_atom": 2, "cohesive_energy_eV_per_atom": 5.19, "band_gap_eV": 0.0, "states_at_fermi_level_per_eV_per_atom": 0.74, "unenhanced_sommerfeld_coefficient_mJ_per_K2_per_mol_of_atoms": 1.75, "density_g_per_cm3": 8.71, "volume_Å3_per_atom": 16.19, "magnetic_order": "antiferromagnetic", "kind_of_order_is_decided_in_this_method": true, "net_moment_μB_per_formula_unit": 0.0, "formation_energy_with_spin_orbit_eV_per_atom": -0.561, "band_gap_with_spin_orbit_eV": 0.0, "states_at_fermi_level_with_spin_orbit_per_eV_per_atom": 0.76, "dimensions_of_bonding": 3, "is_polar": false, "nearest_neighbours_Å": {"Ti–Ti": 2.47, "Ti–Pt": 2.82, "Ti–Au": 2.84}, "neighbours": {"Ti": "10 Ti (1 at 2.47, 1 at 2.59 and 8 at 3.10 Å), 2 Pt at 2.82 Å and 2 Au at 2.84 Å", "Pt": "12 Ti at 2.82 Å [icosahedron]", "Au": "12 Ti at 2.84 Å [icosahedron]"}, "lowest_mixture_of_other_formulas": [{"formula": "Ti3Au", "space_group": "Pm-3n", "share_of_atoms": 0.5, "formation_energy_eV_per_atom": -0.387, "structure_is_from": "the Materials Project"}, {"formula": "Ti3Pt", "space_group": "Pm-3n", "share_of_atoms": 0.5, "formation_energy_eV_per_atom": -0.694, "structure_is_from": "the Materials Project"}], "energy_above_that_mixture_meV_per_atom": 2}, "notes_on_the_results": {"notes": ["DFT often gives a metal weak moments that the real one lacks, so this one's may not be real."]}, "run_times": {"relaxation_and_ground_state": ["The learned potential PET-MAD, first guess at the structure, which DFT may not use (8 atoms): 12 s on 4 vCPUs (AMD EPYC).", "Our DFT code, r²SCAN single point, 11 runs: from 3 s (8 atoms, 250 k-points, light settings) to 47 s (16 atoms, 5×5×5 k-mesh, spin-polarised, light settings) on 4 vCPUs, summing to 4.0 min.", "Our DFT code, r²SCAN relaxation, 6 runs (spin-polarised): from 14 s (8 atoms, 432 k-points, 5 steps) to 93 s (16 atoms, 162 k-points, 5 steps) on 4 vCPUs, summing to 5.1 min.", "Our DFT code, r²SCAN relaxation (16 atoms, 7×7×7 k-mesh, spin-polarised, 2 steps): 4 s on one H100 GPU.", "Our DFT code, r²SCAN single point with band energies (16 atoms, 7×7×7 k-mesh, bands at 145 k-points, spin-polarised): 2.0 min on 4 vCPUs (Intel Xeon 6975P-C).", "Our DFT code, r²SCAN single point with density of states (16 atoms, 4×4×4 k-mesh, 8×8×8 k-mesh for the density of states, spin-polarised): 55 s on 4 vCPUs (Intel Xeon 6975P-C).", "Our DFT code, r²SCAN+SOC single point with density of states (16 atoms, 4×4×4 k-mesh, 8×8×8 k-mesh for the density of states): 2.0 min on 16 vCPUs (AMD EPYC).", "Together these used 81 vCPU-minutes and 4 s of an H100."]}}